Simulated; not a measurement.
{"formula": "Ba3Ir2Zn", "space_group": "P2_1/c", "property": "Bader charges", "method": {"name": "r²SCAN, with Bader's analysis of the density", "program": "our DFT code", "known_error": "In our tests on over 100 crystals, our DFT code's and VASP's mean charges of an element differed by 0.01 e in the median, and by about 0.3 e at most, in perchlorates, where our DFT code's match a calculation with all the electrons."}, "notes": ["Sites are numbered by element in the order of the structure's list, and are given only where an element's atoms differ by 0.05 e or more.", "A Bader charge is not an oxidation state: in a salt it's usually smaller, and in an alloy it also counts how the atoms share the space.", "Our own script averages the atoms' charges, and gives any maximum of the density on a bond between two like atoms of a non-metal or metalloid to those atoms.", "Electrons between the atoms, as in an electride, count as an atom's unless the density has a maximum there.", "The values leave out spin–orbit coupling."], "values": {"mean_charges_e": {"Ba": 1.11, "Ir": -1.5, "Zn": -0.33}, "charges_of_unlike_sites_e": {"Ir1": -1.55, "Ir2": -1.45}, "mean_basin_volumes_Å3": {"Ba": 30.8, "Ir": 34.4, "Zn": 27.1}}, "structure": {"cell": {"a": 6.467, "b": 12.219, "c": 10.033, "beta": 108.18}, "sites": [["Ba", "4e", 0.1801, 0.2289, 0.3433], ["Ba", "4e", 0.2163, 0.5892, 0.9681], ["Ba", "4e", 0.2891, 0.5393, 0.5922], ["Ir", "4e", 0.2099, 0.5161, 0.2625], ["Ir", "4e", 0.3708, 0.1409, 0.6594], ["Zn", "4e", 0.3959, 0.6954, 0.3174]], "relaxed_in": "r²SCAN", "starting_structure": "a calculated one from the Alexandria database"}, "ground_state": {"method": "r²SCAN", "program": "our DFT code", "energy_above_hull_meV_per_atom": 47, "magnetic_order": "none"}, "run_times": {"this_property": ["Our DFT code, r²SCAN single point with Bader charges (24 atoms, 144 k-points): 72 s on 16 vCPUs (Intel Xeon)."]}}